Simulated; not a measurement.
{"formula": "Cd2Ge3O8", "space_group": "C2/m", "property": "effective masses", "method": {"name": "r²SCAN without spin–orbit coupling or phonons, as the bare bands' conductivity masses, averaged over each edge's carriers at 300 K", "program": "The DFT code and BoltzTraP2 26.3.1", "known_error": "In our tests against HSE06 with spin–orbit coupling, r²SCAN's mean masses were 8% off for the electrons of 12 semiconductors and 13% off for the holes of nine, which were mostly too light."}, "notes": ["A carrier's mass is the harmonic mean over directions.", "The distance to the next band is the least at one k-point, among the states within 0.1 eV of the edge.", "Coordinates of k are in the reciprocal axes of the conventional cell.", "The remaining notes are on the crystal's structure and ground state.", "The gap of an oxide of Zn, Cd, In or tetravalent Sn in r²SCAN is often half the real one."], "structure": {"cell": {"a": 10.869, "b": 5.842, "c": 4.934, "beta": 109.43}, "sites": [["Cd", "4i", 0.2787, 0, 0.8394], ["Ge", "2a", 0, 0, 0], ["Ge", "4h", 0, 0.2628, 0.5], ["O", "4i", 0.0975, 0, 0.4017], ["O", "4i", 0.395, 0, 0.5476], ["O", "8j", 0.1008, 0.2213, 0.8884]], "relaxed_in": "r²SCAN", "starting_structure": "a calculated one from the Alexandria database"}, "values": {"electron_mass_mₑ": 0.27, "electron_masses_by_direction_mₑ": {"at 4° from c": 0.26, "along b": 0.27, "at 4° from the normal to the bc plane": 0.28}, "electron_density_of_states_mass_mₑ": 0.27, "effective_density_of_conduction_states_at_300_K_per_cm3": 3.4e+18, "conduction_bottom_at": "Γ", "distance_to_the_next_conduction_band_eV": 3.83, "hole_mass_mₑ": 2.2, "hole_masses_by_direction_mₑ": {"along b": 1.2, "at 2° from a": 2.1, "at 2° from the normal to the ab plane": 32}, "hole_density_of_states_mass_mₑ": 3.7, "effective_density_of_valence_states_at_300_K_per_cm3": 1.8e+20, "valence_top_at": "zone-boundary point k = (0, 0, 0.5)", "distance_to_the_next_valence_band_eV": 0.25}, "ground_state": {"method": "r²SCAN", "program": "dft", "energy_above_hull_meV_per_atom": 0, "magnetic_order": "none"}, "run_times": {"this_property": ["r²SCAN single point with band energies, 5 runs (13 atoms, 72 k-points): from 7 s (bands at 114 k-points) to 15 s (bands at 320 k-points) on 16 vCPUs, summing to 49 s.", "BoltzTraP2, band interpolation and Boltzmann transport (13 atoms, 4 bands, 635 irreducible k-points): 9 s on 4 vCPUs (AMD EPYC).", "Together these used 14 vCPU-minutes."]}}